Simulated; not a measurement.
{"formula": "Cs2Rb2PtO4", "space_group": "C2/m", "property": "band gap", "method": {"name": "HSE06, without phonons or spin–orbit coupling", "program": "dft", "known_error": "In our one test on a magnet of a 4d or 5d metal HSE06's gap was about 2 eV wider than the measured one, and in 44 magnetic insulators of 3d metals it missed by 0.7 eV on average."}, "notes": ["Whether the gap is direct is judged in the zone of the magnetic cell, which is twice as large as the crystal's primitive cell and folds its bands.", "Spin–orbit coupling, which is left out, may change this gap.", "The remaining notes are on the crystal's structure and ground state.", "The magnetic orders were compared without spin–orbit coupling, which is strong on Pt, and can change which is lowest.", "r²SCAN can choose the wrong magnetic order, or give one to a crystal that really has none."], "caution": "Some of these results are doubtful; see the notes after them.", "structure": {"cell": {"a": 10.237, "b": 6.641, "c": 6.352, "beta": 108.76}, "sites": [["Cs", "4i", 0.3849, 0, 0.1702], ["Rb", "4i", 0.1913, 0, 0.5913], ["Pt", "2a", 0, 0, 0], ["O", "8j", 0.1104, 0.2068, 0.1932]], "relaxed_in": "r²SCAN", "starting_structure": "a calculated one, made by putting other elements into a structure from the Materials Project or the Crystallography Open Database and relaxing it with the learned potential PET-OMat"}, "values": {"band_gap_eV": 1.46, "gap_type": "indirect, but nearly direct", "least_direct_gap_eV": 1.48, "band_gap_with_spin_orbit_eV": null, "sizes_of_the_largest_moments_within_atomic_spheres_μB": {"Pt": 0.71, "O": 0.36}}, "ground_state": {"method": "r²SCAN", "program": "dft", "energy_above_hull_meV_per_atom": 0, "band_gap_eV": 0.29, "band_gap_with_spin_orbit_eV": 0.32, "magnetic_order": "antiferromagnetic"}, "notes_on_the_results": {"notes": ["HSE06 can hold up moments and open a false gap in a compound of a 4d or 5d metal that is really a metal, as many ruthenates and molybdates are.", "HSE06 with spin–orbit coupling isn't set up here for magnets. The change that the coupling makes in r²SCAN would leave a gap of 1.49 eV, but what it does to this partly filled shell there needn't hold in HSE06.", "The remaining notes are on the crystal's structure and ground state.", "In its magnetic order, a distortion strains the crystal by up to 0.5% and shifts atoms by up to 0.05 Å, which is averaged out in the structure that is given."]}, "run_times": {"this_property": ["HSE06 single point with band energies, 2 runs (18 atoms, 18 k-points, spin-polarised): 46 s (bands at 7 k-points) and 72 s (bands at 6 k-points) on 16 vCPUs (Intel Xeon)."]}}